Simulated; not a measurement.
{"formula": "Mg2HfZn9", "space_group": "R-3m", "property": "orbital make-up of the electronic states", "method": {"name": "r²SCAN, with Löwdin's projections of the states", "program": "our DFT code", "known_error": "In our tests on 61 crystals, our DFT code and VASP agreed within 0.05 eV on a centre and 1 point on a share nine times in ten, but another choice of orbitals often changes a share by 10 to 60% of itself, and typically moves a centre by 0.1 eV, or by 0.3 for an early metal's d and 0.7 for a metal's p."}, "notes": ["Our DFT code projects the states on free atoms' orbitals, made orthogonal by Löwdin's method, and our own script averages over energy, so counts and shares are approximate.", "A shell's centre is the mean energy of the middle 80% of its filled states, over all its element's atoms, and its marks are the means around their 10% and 90% points. Its count includes its share of the bonds, so a formally empty shell has one too.", "In our tests against measurement (in arXiv:1505.05245 and arXiv:2007.11150), r²SCAN put the d states of Zn and Cd 1.6 to 3.2 eV too high.", "Energies are from the Fermi level, and states are counted down to −17 eV. A shell may have gaps between its marks, so its centre is a mean and needn't be a level. Weight in a distant band can pull a mark far out, and the centre too.", "Densities of states are of both spins, and are converged to about 5%, except beside narrow peaks and in dips. Those at the Fermi level are averaged over about 0.1 eV, so beside a steep edge they take in its tail.", "These states are calculated without spin–orbit coupling, which would split Hf 5d."], "caution": "Some of these results are doubtful; see the notes after them.", "structure": {"cell": {"a": 5.124, "c": 24.639}, "sites": [["Mg", "6c", 0, 0, 0.14], ["Hf", "3a", 0, 0, 0], ["Zn", "3b", 0, 0, 0.5], ["Zn", "6c", 0, 0, 0.3332], ["Zn", "18h", 0.1648, 0.8352, 0.2498]], "relaxed_in": "r²SCAN", "starting_structure": "a calculated one from the Alexandria database"}, "values": {"filled_shells": {"Hf 5d": {"electrons_per_atom": 3.8, "centre_eV": -2.17, "lower_mark_eV": -6.7, "upper_mark_eV": -0.3}, "Zn 3d": {"electrons_per_atom": 10.0, "centre_eV": -8.03, "lower_mark_eV": -8.7, "upper_mark_eV": -7.4}}, "states_at_the_fermi_level_per_eV_per_atom": 0.35, "mean_states_per_eV_per_atom_in_ranges_from_the_fermi_level": {"−1.5 to 0 eV": 0.29, "−0.3 to 0 eV": 0.31, "0 to 0.3 eV": 0.44, "0 to 1.5 eV": 0.32}, "shares_at_the_fermi_level_percent": {"Hf 5d": 42, "Zn 3d": 2, "the rest": 55}, "states_at_the_fermi_level_per_eV_per_atom_of_its_element": {"Hf 5d": 1.75, "Zn 3d": 0.01}}, "ground_state": {"method": "r²SCAN", "program": "our DFT code", "energy_above_hull_meV_per_atom": 55, "magnetic_order": "none"}, "notes_on_the_results": {"notes": ["Within 1.5 eV of the Fermi level the density of states, per eV and atom and averaged over about 0.1 eV, is highest (0.49) at +0.20 eV. It stays above half of that from −0.62 to +1.03 eV. Within 1.5 eV of the Fermi level it is lowest (0.21) at −0.75 eV.", "The rest of the states lies in shells that aren't named, such as most elements' outer s, or in no orbital, as between the atoms. At the Fermi level it is so large that the named shells are a poor description. Most metals' empty p shells aren't projected on, so their neighbours' counts and shares take in part of that weight."]}, "run_times": {"this_property": ["Our DFT code, r²SCAN single point with density of states (12 atoms, 8×8×8 k-mesh, 15×15×15 k-mesh for the density of states): 32 s on 16 vCPUs (AMD EPYC)."]}}